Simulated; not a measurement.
{"series": "Reduction of W(VI) with 1 × fluoride, at a net charge of q, to W(V), with no proton", "what_changes": "the net charge q, by protons", "about": "These values are gathered from the members' own records, and the series may have further members that aren't given here. A pair of members is compared in the methods that have both. The methods disagree on it if two put it in opposite orders, each by more than any stated margin, and it's otherwise too close to tell if one is within that margin. Signs are counted likewise. A percentage is null where the mean size is within the margin. Agreement between methods doesn't show that they're right.", "quantities": [{"quantity": "standard potential against the hydrogen electrode, in V, with 12 outer waters", "methods_and_checks": ["Single points in def2-TZVPD and SMD water, with any CCSD(T) in a local approximation (DLPNO) and near its basis limit, on B3LYP-D4's structures and vibrations of the lowest forms that a learned potential proposed, at 25 °C. Any CCSD(T) has ωB97M-V's outer waters. All methods share their arrangements, which scatter by about 6 kJ/mol a solute, so small differences between members may be chance. Against 76 potentials that were measured, or follow from measured constants, ωB97M-V's values with 12 outer waters were 0.20 V off on average (34% of their mean size), with a mean error of +0.12. The other methods' average misses were: PBE0-D3(BJ) 0.19, r²SCAN-D4 0.31, CCSD(T) 0.08 (on 12). Between like-charged cases that differ only in the ion or the ligand, the 104 changes were off by 35% of their measured mean size, and 96% of the 83 of 0.2 V or more had the right sign. Within one oxidation state, the 46 changes were off by 14% of their measured mean size, and 100% of the 35 of 0.2 V or more had the right sign. The check of ωB97M-V, whose marks were 0.3 V, 50% and 85%, was passed."], "members": [{"member": "q = 0", "note": "[WO₂F(OH)(H₂O)₂] + e⁻ ⇌ [WOF(OH)₃]⁻ + H₂O.", "ωB97M-V": -0.62, "PBE0-D3(BJ)": -0.57, "r²SCAN-D4": -0.91}, {"member": "q = −1", "note": "[WO₂F(OH)₂(H₂O)]⁻ + e⁻ ⇌ [WOF(OH)₄]²⁻.", "ωB97M-V": -0.97, "PBE0-D3(BJ)": -1.08, "r²SCAN-D4": -1.36}, {"member": "q = −2", "note": "[WO₃F(OH)]²⁻ + H₂O + e⁻ ⇌ [WO₂F(OH)₃]³⁻.", "ωB97M-V": -1.54, "PBE0-D3(BJ)": -1.63, "r²SCAN-D4": -1.79}], "agreement": {"margin": 0.05, "all methods": {"on_each_member's_sign": {"agree": 3, "disagree": 0}, "on_each_pair's_order": {"agree": 3, "disagree": 0}}, "PBE0-D3(BJ) against ωB97M-V": {"on_each_member's_sign": {"agree": 3, "disagree": 0}, "on_each_pair's_order": {"agree": 3, "disagree": 0}, "mean_difference": -0.05, "mean_absolute_difference_as_percent_of_the_mean_size": 8.0, "mean_absolute_difference_in_changes_between_members_as_percent_of_their_mean_size": 17.4}, "r²SCAN-D4 against ωB97M-V": {"on_each_member's_sign": {"agree": 3, "disagree": 0}, "on_each_pair's_order": {"agree": 3, "disagree": 0}, "mean_difference": -0.31, "mean_absolute_difference_as_percent_of_the_mean_size": 29.7, "mean_absolute_difference_in_changes_between_members_as_percent_of_their_mean_size": 15.2}}}, {"quantity": "standard potential against the hydrogen electrode, in V, with no outer waters", "methods_and_checks": ["Single points in def2-TZVPD and SMD water, with any CCSD(T) in a local approximation (DLPNO) and near its basis limit, on B3LYP-D4's structures and vibrations of the lowest forms that a learned potential proposed, at 25 °C. Each species' form was chosen by ωB97M-V, allowing for outer waters, and so needn't be its lowest without them, or in another method. Against 76 potentials that were measured, or follow from measured constants, ωB97M-V's values with no outer waters were 0.47 V off on average (83% of their mean size), with a mean error of +0.43. The other methods' average misses were: PBE0-D3(BJ) 0.36, r²SCAN-D4 0.27, LC-ωPBE-D3(BJ) 0.44, CCSD(T) 0.29 (on 12). Between like-charged cases that differ only in the ion or the ligand, the 104 changes were off by 29% of their measured mean size, and 99% of the 83 of 0.2 V or more had the right sign. Within one oxidation state, the 46 changes were off by 18% of their measured mean size, and 100% of the 35 of 0.2 V or more had the right sign. The check of ωB97M-V, whose marks were 0.3 V, 50% and 85%, was missed."], "members": [{"member": "q = 0", "note": "[WO₂F(OH)(H₂O)₂] + e⁻ ⇌ [WOF(OH)₃]⁻ + H₂O.", "ωB97M-V": -0.42, "PBE0-D3(BJ)": -0.61, "r²SCAN-D4": -0.9, "LC-ωPBE-D3(BJ)": -0.47}, {"member": "q = −1", "note": "[WO₂F(OH)₂(H₂O)]⁻ + e⁻ ⇌ [WOF(OH)₄]²⁻.", "ωB97M-V": -1.15, "PBE0-D3(BJ)": -1.44, "r²SCAN-D4": -1.66, "LC-ωPBE-D3(BJ)": -1.23}, {"member": "q = −2", "note": "[WO₃F(OH)]²⁻ + H₂O + e⁻ ⇌ [WO₂F(OH)₃]³⁻.", "ωB97M-V": -2.19, "PBE0-D3(BJ)": -2.56, "r²SCAN-D4": -2.68, "LC-ωPBE-D3(BJ)": -2.34}], "agreement": {"margin": 0.05, "all methods": {"on_each_member's_sign": {"agree": 3, "disagree": 0}, "on_each_pair's_order": {"agree": 3, "disagree": 0}}, "PBE0-D3(BJ) against ωB97M-V": {"on_each_member's_sign": {"agree": 3, "disagree": 0}, "on_each_pair's_order": {"agree": 3, "disagree": 0}, "mean_difference": -0.283, "mean_absolute_difference_as_percent_of_the_mean_size": 22.6, "mean_absolute_difference_in_changes_between_members_as_percent_of_their_mean_size": 10.2}, "r²SCAN-D4 against ωB97M-V": {"on_each_member's_sign": {"agree": 3, "disagree": 0}, "on_each_pair's_order": {"agree": 3, "disagree": 0}, "mean_difference": -0.493, "mean_absolute_difference_as_percent_of_the_mean_size": 39.4, "mean_absolute_difference_in_changes_between_members_as_percent_of_their_mean_size": 1.7}, "LC-ωPBE-D3(BJ) against ωB97M-V": {"on_each_member's_sign": {"agree": 3, "disagree": 0}, "on_each_pair's_order": {"agree": 3, "disagree": 0}, "mean_difference": -0.0933, "mean_absolute_difference_as_percent_of_the_mean_size": 7.4, "mean_absolute_difference_in_changes_between_members_as_percent_of_their_mean_size": 5.6}}}]}